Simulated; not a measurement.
{"formula": "KCa2(HPO4)(H2PO4)3·2H2O", "space_group": "P1", "property": "relaxed structure and formation energy", "method": {"name": "r²SCAN", "program": "dft", "known_error": "On oxides and halides in our tests, it missed measured formation enthalpies by 0.07 eV per atom and volumes by 1% on average. Its competing phases and elements may have used one too. Put on one zero, their energies agreed within 0.13 meV per atom in nine of ten, but about one magnetic run in fifty ended in another state."}, "notes": ["The hull is built from a list of measured and predicted phases of these elements, in the same method. Most of those were relaxed by a learned potential and then loosely by DFT, which in a few left the potential's cell as it was.", "The formation energy leaves out zero-point energy, which matters with so much hydrogen.", "A label such as Ca1 counts that element's sites, in the structure's order.", "The formation energy is relative to bcc K, fcc Ca, H₂ molecules, black P (measured enthalpies usually start from red P or else from white P, which lies higher) and O₂ molecules.", "Our list of phases has no other structure of this formula, so none was compared.", "The gap in r²SCAN is typically 20 to 30% too narrow, by our tests."], "values": {"formation_energy_eV_per_atom": -1.982, "energy_above_hull_meV_per_atom": 1, "cohesive_energy_eV_per_atom": 4.63, "band_gap_eV": 6.06, "gap_is_direct": false, "least_direct_gap_eV": 6.12, "density_g_per_cm3": 2.37, "volume_Å3_per_atom": 10.56, "magnetic_order": "none", "dimensions_of_bonding": 3, "is_polar": true, "nearest_neighbours_Å": {"H–O": 0.97, "P–O": 1.5, "Ca–O": 2.3, "K–O": 2.66}, "neighbours": {"K": "7 O (5 at 2.66 to 2.86 and 2 at 3.22 to 3.31 Å) [3 more O at 3.55 to 3.62 Å]", "Ca1 and Ca2": "8 O at 2.30 to 2.72 Å", "H1, H2, H4, H5, H9, H10 and H11": "1 O at 0.99 to 1.03 Å, facing 1 O at 1.51 to 1.73 Å (O–H···O 167 to 176°)", "H3": "1 O at 0.97 Å, facing 1 O at 2.15 Å (O–H···O 136°)", "H6": "1 O at 1.05 Å, facing 1 O at 1.42 Å (O–H···O 176°)", "H7 and H8": "1 O at 0.98 to 0.99 Å, facing 1 O at 1.81 to 1.84 Å (O–H···O 157 to 167°)", "P1, P2, P3 and P4": "4 O at 1.50 to 1.60 Å", "O1, O2 and O18": "1 H at 1.00 to 1.03 Å, 1 P at 1.58 Å and 1 Ca at 2.58 to 2.68 Å", "O3": "1 P at 1.51 Å", "O4, O5, O14 and O15": "1 P at 1.50 Å and 2 Ca at 2.30 to 2.51 Å", "O6 and O13": "2 H at 0.97 to 0.99 Å (103 to 104° apart) and 1 Ca at 2.48 to 2.49 Å", "O7 and O12": "1 P at 1.51 to 1.52 Å and 1 Ca at 2.35 to 2.39 Å", "O8, O10 and O16": "1 H at 1.02 to 1.05 Å, 1 P at 1.56 to 1.60 Å and 1 K at 2.84 to 2.86 Å", "O9": "1 H at 1.42 Å (bonded to another atom), 1 P at 1.53 Å and 1 K at 2.73 Å", "O11": "1 H at 1.51 Å (bonded to another atom), 1 P at 1.54 Å and 2 K at 2.66 and 3.22 Å", "O17": "1 H at 1.00 Å, 1 P at 1.59 Å, 1 Ca at 2.72 Å and 1 K at 3.31 Å"}, "shortest_distances_of_other_pairs_Å": {"K–P": 3.5, "Ca–Ca": 3.9}, "lowest_mixture_of_other_formulas": [{"formula": "Ca(H2PO4)2·H2O", "space_group": "P-1", "share_of_atoms": 0.5, "formation_energy_eV_per_atom": -1.912, "structure_is_from": "the Materials Project"}, {"formula": "KH2PO4", "space_group": "Fdd2", "share_of_atoms": 0.222, "formation_energy_eV_per_atom": -1.964, "structure_is_from": "the Materials Project"}, {"formula": "CaHPO4", "space_group": "P1", "share_of_atoms": 0.194, "formation_energy_eV_per_atom": -2.592, "structure_is_from": "the Materials Project"}, {"formula": "H2O", "space_group": "Cmc2_1", "share_of_atoms": 0.083, "formation_energy_eV_per_atom": -1.045, "structure_is_from": "the Materials Project"}], "energy_above_that_mixture_meV_per_atom": 1}, "structure": {"cell": {"a": 5.65, "b": 6.231, "c": 12.24, "alpha": 76.39, "beta": 84.56, "gamma": 65.21}, "sites": [["K", "1a", -0.0097, -0.0017, 0.0141], ["Ca", "1a", 0.5106, 0.6839, 0.5696], ["Ca", "1a", 0.513, 0.2771, 0.3705], ["H", "1a", 0.1303, 0.056, 0.2669], ["H", "1a", 0.1415, 0.3958, 0.6577], ["H", "1a", 0.2859, 0.3084, 0.1684], ["H", "1a", 0.4679, 0.0413, 0.1713], ["H", "1a", 0.4682, 0.0083, 0.9491], ["H", "1a", 0.486, 0.4714, 0.9648], ["H", "1a", 0.5412, 0.9192, 0.7639], ["H", "1a", 0.7862, 0.6779, 0.7738], ["H", "1a", 0.8747, 0.5687, 0.2787], ["H", "1a", 0.8881, 0.9171, 0.6717], ["H", "1a", 0.9564, 0.4946, 0.9875], ["P", "1a", 0.0083, 0.7701, 0.3708], ["P", "1a", 0.0139, 0.193, 0.5655], ["P", "1a", 0.3326, 0.3723, 0.8333], ["P", "1a", 0.6259, 0.6149, 0.1093], ["O", "1a", 0.0413, 0.5788, 0.2993], ["O", "1a", 0.048, 0.947, 0.6502], ["O", "1a", 0.0637, 0.5307, 0.8686], ["O", "1a", 0.2577, 0.6623, 0.4367], ["O", "1a", 0.2694, 0.1251, 0.5041], ["O", "1a", 0.3664, 0.1529, 0.2208], ["O", "1a", 0.3766, 0.4147, 0.7077], ["O", "1a", 0.3779, 0.0937, 0.8724], ["O", "1a", 0.4149, 0.5672, 0.0634], ["O", "1a", 0.5509, 0.3911, 0.8949], ["O", "1a", 0.5851, 0.8811, 0.0653], ["O", "1a", 0.6404, 0.5484, 0.237], ["O", "1a", 0.6618, 0.8097, 0.7185], ["O", "1a", 0.7534, 0.8393, 0.4327], ["O", "1a", 0.763, 0.3026, 0.5005], ["O", "1a", 0.9035, 0.4464, 0.0681], ["O", "1a", 0.9764, 0.0145, 0.2832], ["O", "1a", 0.9777, 0.3863, 0.6364]], "relaxed_in": "r²SCAN", "before_relaxation": {"source": "a calculated one from the Materials Project", "space_group": "P1", "cell": {"a": 5.701, "b": 6.354, "c": 12.286, "alpha": 76.48, "beta": 84.39, "gamma": 65}, "sites": [["K", "1a", 0, 0, 0], ["Ca", "1a", 0.5077, 0.6846, 0.5712], ["Ca", "1a", 0.5142, 0.2794, 0.3711], ["H", "1a", 0.1346, 0.056, 0.2736], ["H", "1a", 0.1429, 0.3956, 0.6583], ["H", "1a", 0.2487, 0.2967, 0.1643], ["H", "1a", 0.4676, 0.0426, 0.1682], ["H", "1a", 0.4874, 0.005, 0.9498], ["H", "1a", 0.5002, 0.4866, 0.9673], ["H", "1a", 0.5422, 0.9218, 0.7658], ["H", "1a", 0.7764, 0.6738, 0.7732], ["H", "1a", 0.8769, 0.5776, 0.2782], ["H", "1a", 0.8873, 0.9188, 0.674], ["H", "1a", 0.9877, 0.4875, 0.9778], ["P", "1a", 0.0063, 0.7736, 0.3758], ["P", "1a", 0.0115, 0.1942, 0.5655], ["P", "1a", 0.3452, 0.3689, 0.8322], ["P", "1a", 0.6526, 0.6128, 0.1039], ["O", "1a", 0.0406, 0.5906, 0.2996], ["O", "1a", 0.046, 0.9521, 0.6523], ["O", "1a", 0.0722, 0.5223, 0.8694], ["O", "1a", 0.2561, 0.6581, 0.442], ["O", "1a", 0.2653, 0.1237, 0.5019], ["O", "1a", 0.3582, 0.1528, 0.2177], ["O", "1a", 0.3699, 0.4132, 0.7049], ["O", "1a", 0.3941, 0.0912, 0.8726], ["O", "1a", 0.442, 0.5745, 0.0496], ["O", "1a", 0.5616, 0.3937, 0.8887], ["O", "1a", 0.6078, 0.8783, 0.064], ["O", "1a", 0.652, 0.5431, 0.2316], ["O", "1a", 0.6606, 0.8131, 0.7186], ["O", "1a", 0.7493, 0.8415, 0.4364], ["O", "1a", 0.7587, 0.3029, 0.5019], ["O", "1a", 0.9301, 0.4461, 0.0639], ["O", "1a", 0.9764, 0.0208, 0.2947], ["O", "1a", 0.9773, 0.3875, 0.6348]]}}, "notes_on_the_results": {"notes": ["DFT reaches this structure both by itself and after a learned potential has taken the relaxation's first steps. No distortion of lower symmetry was looked for, except any that an order of spins or orbitals brings, so the crystal may be unstable against one.", "Through its 8 O, each Ca shares edges with 2 Ca and 2 P, and corners with 3 P. Through their 4 O, P1 and P2 each share edges with 2 Ca, and corners with 2 Ca. Through their 4 O, P3 and P4 each share a corner with 1 Ca. That count leaves out K.", "The relaxed crystal is itself among the listed phases, one from the Materials Project, and the Materials Project or the COD lists a sample in its space group.", "No moments survive from a start with parallel spins.", "The band gap is indirect, from the zone-boundary point k = (0, 0.5, 0.5) to Γ. The least direct gap lies at Γ. Here k is in the reciprocal axes of the conventional cell."]}, "run_times": {"relaxation_and_ground_state": ["The learned potential PET-MAD, first guess at the structure, which DFT may not use (36 atoms): 17 s on 4 vCPUs (Intel Xeon).", "r²SCAN single point, 3 runs (36 atoms): from 16 s (24 k-points, spin-polarised) to 39 s (126 k-points) on 16 vCPUs (AMD EPYC), summing to 77 s.", "r²SCAN relaxation, 2 runs (36 atoms): 25 s (30 k-points, 8 steps) and 33 s (18 k-points, 13 steps) on 16 vCPUs (AMD EPYC).", "r²SCAN single point with band energies, 2 runs (36 atoms, 30 k-points): 21 s (bands at 29 k-points) and 54 s (bands at 134 k-points) on 16 vCPUs (AMD EPYC).", "Together these used 57 vCPU-minutes."]}}